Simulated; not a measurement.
{"formula": "NaInP2S7", "space_group": "C2", "property": "refractive index and optical absorption", "method": {"name": "r²SCAN by independent particles, moved to HSE06's gap, without excitons, local fields, phonons or spin–orbit coupling", "program": "dft", "known_error": "In our tests on 54 crystals with direct gaps over 1.2 eV, it missed the refractive index measured below the gap by 3% on average, while Abbe numbers were about a quarter too high, and absorption near the edge was often only half the measured."}, "notes": ["Local fields, which are strong in a molecule or a molecular ion, would lower the index most along its bonds, and can halve the birefringence.", "The onsets share the error of HSE06's gap. In our tests on 150 semiconductors to which it gave 1 to 4 eV, HSE06 missed the measured gap by 0.3 eV on average, and was up to about 1 eV too narrow in ionic ones.", "The remaining notes are on the crystal's structure and ground state.", "The gap in r²SCAN is typically 20 to 30% too narrow, by our tests."], "caution": "The crystal's structure or ground state is in some doubt; see the notes after the results.", "values": {"refractive_index_at_long_wavelengths": 2.18, "electronic_permittivity": 4.76, "refractive_index_at_589_nm": 2.29, "refractive_index_at_589_nm_by_polarisation": {"nearly perpendicular to the ab plane": 2.22, "along b": 2.3, "at 6° from a": 2.35}, "birefringence_at_long_wavelengths": 0.096, "birefringence_at_589_nm": 0.132, "abbe_number": 14, "onset_of_direct_absorption_at_1_per_μm_eV": 3.28, "onset_above_band_gap_eV": 0.28, "onset_of_direct_absorption_at_10_per_μm_eV": 3.5, "direct_absorption_at_589_nm_per_μm": 0, "efficiency_of_an_ideal_solar_cell_0.5_μm_thick_by_direct_absorption_percent": 2.8}, "structure": {"cell": {"a": 8.86, "b": 10.072, "c": 6.517, "beta": 102.92}, "sites": [["Na", "2a", 0, 0, 0], ["In", "2b", 0, 0.6559, 0.5], ["P", "4c", 0.2035, -0.0047, 0.5828], ["S", "2b", 0, 0.1168, 0.5], ["S", "4c", 0.2103, 0.4634, 0.6736], ["S", "4c", 0.155, 0.6182, 0.2156], ["S", "4c", 0.1642, 0.833, 0.7501]], "relaxed_in": "r²SCAN", "starting_structure": "a calculated one from the Open Quantum Materials Database"}, "ground_state": {"method": "r²SCAN", "program": "dft", "energy_above_hull_meV_per_atom": 20, "magnetic_order": "none"}, "notes_on_the_results": {"notes": ["Every transition is moved up by 0.63 eV, which makes the least direct gap 3.01 eV, as in HSE06. That is also its band gap, to within 0.02 eV.", "The transition across r²SCAN's least direct gap, at Γ, is weak: its Kane energy 2|p|²/m is 0.12 eV, as a mean over polarisations. The first transition at that point whose mean Kane energy is 1 eV or more lies 0.79 eV higher.", "Some polarisation reaches 1 per μm at 3.18 eV, and at 3.40 eV all of them do, a spread of 0.23 eV. The first polarisation lies at 7° from c and the last at 42° from c, 49° apart.", "Up to 10 eV, the mean ε₂, smoothed by 0.1 eV, has peaks of 6.1 at 5.8 eV, 7.3 at 8.4 eV and 6.0 at 9.6 eV.", "Sunlight (AM1.5G) offers 1.9 mA/cm² above the band gap of 3.00 eV, of which a film 500 nm thick on a mirror, with no reflection at its front, absorbs 1.1. With only the radiative loss of a perfect absorber with that gap, a film's efficiency would be 2.8%.", "The remaining notes are on the crystal's structure and ground state.", "The crystal's relaxation moved far from the starting structure."]}, "run_times": {"this_property": ["HSE06 single point with band energies (11 atoms, 36 k-points, bands at 4 k-points): 30 s on 16 vCPUs (Intel Xeon).", "r²SCAN single point with independent-particle optics (11 atoms, 75 k-points, 89 bands, k·p interpolation between the k-points): 31 s on 4 vCPUs (AMD EPYC).", "r²SCAN single point with independent-particle optics (11 atoms, 75 k-points, 1 k-point for the optics, 20 empty bands): 11 s on 4 vCPUs (AMD EPYC).", "Together these used 11 vCPU-minutes."]}}